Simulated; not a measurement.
{"formula": "Fe3RhPt2", "space_group": "P4/mmm", "property": "plasma frequency and Fermi velocity", "method": {"name": "r²SCAN", "program": "The DFT code and BoltzTraP2 26.3.1", "known_error": "In our tests on 28 metals, its plasma frequencies missed the measured ones by 13% in the median and were mostly too high, most of all in the magnets Fe and FeSn, at 1.7 and 2.6 times the measured."}, "notes": ["BoltzTraP2 interpolated the bands from 302 irreducible k-points. The sums over the Fermi surface are at 300 K, without spin–orbit coupling. The plasma frequency is Drude's, unscreened. All electrons are taken to have one mean free path λ, which isn't calculated. Correlations that make electrons heavier are left out.", "These are the figures of the magnetic order that is given, and can change much with that order.", "The remaining notes are on the crystal's structure and ground state.", "r²SCAN puts the magnetic metals Cr, Fe and Co too low in energy beside many of their compounds, so one that has been made can seem unstable, most of all where that element is among its competing phases.", "r²SCAN can give a metal moments that are too large, or that the real one lacks, and can choose the wrong order."], "values": {"plasma_frequency_eV": 3.57, "rms_fermi_velocity_1e5_m_per_s": 3.44, "resistivity_times_mean_free_path_1e-16_ohm_m2": 14.3, "lowest_plasma_frequency_eV": 3.02, "highest_plasma_frequency_eV": 4.46, "resistivity_times_mean_free_path_along_best_axis_1e-16_ohm_m2": 9.83, "resistivity_times_mean_free_path_along_worst_axis_1e-16_ohm_m2": 18.5}, "structure": {"cell": {"a": 2.78, "c": 10.607}, "sites": [["Fe", "1a", 0, 0, 0], ["Fe", "2g", 0, 0, 0.341], ["Rh", "1d", 0.5, 0.5, 0.5], ["Pt", "2h", 0.5, 0.5, 0.1689]], "relaxed_in": "r²SCAN", "starting_structure": "a calculated one from the Alexandria database"}, "ground_state": {"method": "r²SCAN", "program": "dft", "energy_above_hull_meV_per_atom": 31, "magnetic_order": "antiferromagnetic"}, "notes_on_the_results": {"notes": ["The plasma frequency is 3.02 eV in the ab plane and 4.46 along c, with a root mean square of 3.57. On their own k-mesh, these sums have 0.56 states per eV and atom at the Fermi level.", "The resistivity times λ is 18.5 × 10⁻¹⁶ Ω m² in the ab plane and 9.83 along c, with a harmonic mean of 14.3.", "The remaining notes are on the crystal's structure and ground state.", "Against the structure on which the magnetic orders were first compared, the lowest one's relaxation shifts atoms by up to 0.05 Å."]}, "run_times": {"this_property": ["r²SCAN single point with band energies, 5 runs (12 atoms, 675 k-points, spin-polarised): from 22 s (bands at 65 k-points) to 41 s (bands at 320 k-points) on 16 vCPUs, summing to 2.7 min.", "BoltzTraP2, band interpolation and Boltzmann transport, 3 runs (12 atoms, 20 bands): from 9 s (65 irreducible k-points) to 10 s (157 irreducible k-points) on 4 vCPUs (AMD EPYC), summing to 28 s.", "Together these used 45 vCPU-minutes."]}}